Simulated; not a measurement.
{"formula": "Nb2W3Mo2", "space_group": "R-3m", "property": "optical response and colour of a metal", "method": {"name": "r²SCAN", "program": "dft", "known_error": "In our tests on 21 metals, its reflectance near 633 nm missed the measured one by 4 percentage points in the median, but by 19 to 28 in copper, TiN and AuAl₂, and in an earlier test by 38 in VN."}, "notes": ["The spectrum is that of independent particles, without local fields or spin–orbit coupling. The free electrons' damping isn't calculated, but taken as 0.1 eV. The transitions between bands are smeared by 0.1 eV, and their lifetimes, which would smooth peaks and dips, are left out.", "A reflectance is a flat surface's at normal incidence, and the colour is that of its mirror reflection in daylight. They and ε are means over polarisations. The film is free-standing and has that mean ε, and the sunlight is AM1.5G. The sphere is far smaller than the wavelength, and a value for a range is a mean over photon energy.", "The lowest plasmon is taken as the first energy at which ε₁ rises through zero with an ε₂ under 2, or under 5 if that zero is sharp. The strongest peak of energy loss can lie far higher. Over 8 eV ε₁ often grazes zero, so the plasmon can be many eV wide, and another zero could have counted. Its energy hasn't been tested against measurement."], "structure": {"cell": {"a": 4.517, "c": 19.381}, "sites": [["Nb", "6c", 0, 0, 0.4268], ["W", "3a", 0, 0, 0], ["W", "6c", 0, 0, 0.1441], ["Mo", "6c", 0, 0, 0.2853]], "relaxed_in": "r²SCAN", "starting_structure": "a calculated one from the Alexandria database"}, "values": {"unscreened_plasma_energy_of_free_electrons_eV": 6.6, "least_unscreened_plasma_energy_over_polarisations_eV": 6.3, "polarisation_of_plasmon_and_onset": "none, as they are those of the mean ε", "lowest_plasmon_eV": 10.8, "interband_onset_eV": null, "reflectance_percent": {"450 nm": 55, "550 nm": 57, "633 nm": 60, "650 nm": 61}, "permittivity_at_633_nm": {"ε1": -2.8, "ε2": 26}, "interband_ε2": {"0.5 eV": 60, "0.75 eV": 37, "1 eV": 37, "1.25 eV": 35, "1.5 eV": 32, "2 eV": 25, "3 eV": 23, "5 eV": 25}, "plasmonic_quality_−ε1/ε2_at_633_nm": 0.11, "colour_CIELAB": {"L*": 80, "a*": 2, "b*": 2, "C*": 2}, "sunlight_absorbed_by_an_opaque_piece_percent": 35, "daylight_through_a_10_nm_film_percent": 18, "width_of_hyperbolic_range_eV": 0.0, "absorption_of_a_small_sphere_in_water_um2_per_um3": {"400 to 700 nm": 11, "700 to 1350 nm": 4.0}, "mean_interband_ε2_from_800_to_2500_nm": 38}, "ground_state": {"method": "r²SCAN", "program": "dft", "energy_above_hull_meV_per_atom": 1, "magnetic_order": "none"}, "notes_on_the_results": {"notes": ["The free electrons' plasma energy is 6.60 eV (6.7 across c and 6.3 along c). The mean ε₁ first rises through zero at 2.25 eV, but with an ε₂ of 24 that is too damped to count as a plasmon. The lowest zero that is sharp, or has little loss, is the plasmon at 10.80 eV.", "Up to 8 eV, the mean ε₂ of the transitions between bands has a local peak of 25 at 5.0 eV. It is already over 1 at 0.3 eV, the lowest energy that is looked at, so no onset is given. A clear window, in which it stays under 1 just above the plasmon, is looked for only where the plasmon lies under 5 eV.", "The absorption of a small sphere of it in water has no strong, clear peak between 0.5 and 5 eV, but rises to 22 μm² per μm³ by 5 eV. The sphere's plasmon needs ε₁ near −3.5 and a small ε₂.", "From 2.20 eV to 2.36 eV, ε₁ is negative for one polarisation and positive for another, and that is the widest of several such stretches. But to count as hyperbolic it has to be larger in size than ε₂ in both, and no such range is 0.05 eV wide. Within that stretch it comes nearest at 2.29 eV, where ε is 0.57 + 24i across c and −0.59 + 23i along c."]}, "run_times": {"this_property": ["r²SCAN single point with independent-particle optics (7 atoms, 675 k-points, 119 bands, k·p interpolation between the k-points): 1.8 min on 4 vCPUs (AMD EPYC)."]}}